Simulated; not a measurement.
{"formula": "TaON", "space_group": "P2_1/c", "property": "point defect", "of": {"defect": "F on O's site"}, "method": {"name": "DD-RSH-CAM supercell at one k-point, with the atoms relaxed from where r²SCAN left them after a search in PBEsol, and corrected for its size, with r²SCAN's changes of energy in a larger supercell of 192 atoms", "program": "VASP 6.6.1, with our DFT code for the band gap and the permittivities, and pydefect 0.10.1 for the correction", "known_error": "Seventeen donors' levels were 0.19 eV from measured ones on average, but the six deeper than 0.1 eV were 0.4 off and the worst 1.7; those tests had no larger supercell and no relaxation in the hybrid."}, "notes": ["Charges from +1 to −1 were calculated, in a supercell of 96 atoms whose images lie 10.4 Å apart. There, at one mean-value k-point, away from Γ, VASP relaxed twelve defect structures with PBEsol, and then, with r²SCAN, the best at each charge that the defect held. A relaxation stops, often at its first step in the second functional, once it is predicted to gain under 4 meV more in the first or 8 meV in the second, and that gain is counted. One that runs out of steps may have up to 50 meV left. The size correction (after Kumagai and Oba) uses a static permittivity of 19 to 33 by axis.", "Only the nearest neighbours are listed, so longer bonds may be left out.", "A shallow level's depth isn't the hybrid's own, since the model takes its mass and permittivity from the study in r²SCAN.", "The remaining notes are on the crystal's structure and ground state.", "The gap in r²SCAN is typically 20 to 30% too narrow, by our tests."], "caution": "Some of these results are doubtful; see the notes after them.", "structure": {"cell": {"a": 4.972, "b": 5.035, "c": 5.186, "beta": 99.64}, "sites": [["Ta", "4e", 0.207, 0.0453, 0.2839], ["O", "4e", 0.4378, 0.1742, 0.653], ["N", "4e", 0.0557, 0.744, 0.5211]], "relaxed_in": "r²SCAN", "starting_structure": "a measured one from the Crystallography Open Database"}, "values": {"host_band_gap_eV": 3.39, "stable_charges": [1, 0], "transition_levels": [{"charges": "+1/0", "above_valence_band_eV": 3.37, "below_conduction_band_eV": 0.02, "kind": "shallow donor"}]}, "ground_state": {"method": "r²SCAN", "program": "our DFT code", "energy_above_hull_meV_per_atom": 0, "magnetic_order": "none"}, "notes_on_the_results": {"notes": ["VASP then relaxed the perfect cell and two of the defect's structures in DD-RSH-CAM, on the same lattice. The perfect cell's atoms moved by up to 0.02 Å, which gained 0.07 eV, and the defect's structures were given the same moves beforehand. The valence-band top is the perfect cell's highest level, moved by r²SCAN's step from its k-point to the true top. The gap of 3.39 eV is DD-RSH-CAM's by our DFT code on r²SCAN's structure, plus the 0.04 eV by which relaxing widened it at the cell's k-point. These values leave out spin–orbit coupling, which hardly changes the ground state's gap. DD-RSH-CAM's share of exact exchange falls from 100% at short range to 13% at long range, which is the inverse of the crystal's electronic permittivity, and is half way between at 0.3 Å. Where a band edge is made of d levels whose shell isn't full, DD-RSH-CAM's gap can be far too wide: by 1 to 3 eV in the monoxides from MnO to NiO (Liu et al., 2020, J. Phys.: Condens. Matter 32, 015502). In our tests it is 0.7 eV too wide in TiO₂, whose shell is empty, and in LiCoO₂, whose cobalt has no moment, it is 6.5 eV where HSE06 gives 4.2.", "With r²SCAN, VASP also relaxed the states that are stable or nearly so in a larger supercell, of 192 atoms whose images lie 13.1 Å apart, and corrected them likewise. That changed their energies by 0.00 eV at +1. DD-RSH-CAM wasn't run in that cell, and its energies at those charges are given the same changes.", "As the Fermi level rises through the gap, the defect's charge goes from +1 to 0. (+1/0) is shallow: no deeper state of its electron was found, and a hydrogen-like model with a calculated band mass of 0.9 free-electron masses binds it by roughly 0.02 eV. No negative state was found to be stable in the gap.", "Counting from the valence-band top, the study from r²SCAN's energies, in HSE06's gap of 3.1 eV, has (+1/0) shallow, about 0.02 eV from the conduction-band bottom by a hydrogen-like model.", "At a charge of +1, it has 3 Ta at 2.13 to 2.28 Å, 1 N at 2.47 Å and 1 O at 2.49 Å, where O had 3 Ta at 2.01 to 2.15 Å, 1 N at 2.49 Å and 1 O at 2.50 Å.", "In DD-RSH-CAM some of the charge is in a band at a charge of 0, so that state is left out.", "The defect's own relaxation in DD-RSH-CAM gained 0.01 eV at +1.", "At a charge of −1 the extra electrons spread widely from each of the search's usual starting structures that settled in PBEsol, whose conduction band lies too low. So four distorted starting structures were relaxed again at a k-point where that band lies 0.30 eV higher. None gave a settled structure with those electrons localised in the gap. A DX centre isn't ruled out.", "These further numbers aren't settled. A state at a charge of 0 isn't counted, since some of the charge is in a band. If it is counted, then by DD-RSH-CAM's own states, at +1 and 0, (+1/0) lies 0.20 eV below the conduction-band bottom. The energy of so spread an electron depends on the cell. At its one k-point, the perfect crystal's lowest empty level lies 0.10 eV above the conduction-band bottom, and the electron gains up to 0.23 eV by exchange with itself.", "The remaining notes are on the crystal's structure and ground state.", "Only estimates put some other structures of this formula higher, so one may still be lower. They rest partly on a stored DFT result in ABINIT's r²SCAN, shifted by a fit to the scale of our DFT code's r²SCAN, and partly on a structure that a learned potential relaxed, and DFT didn't."]}, "run_times": {"this_property": ["Our DFT code, r²SCAN DFPT permittivity and Born charges with their ground state (12 atoms, 120 k-points, further k-points of its own for the field's response): 28 s on 4 vCPUs (Intel Xeon Platinum 8375C).", "Our DFT code, RPA@r²SCAN dielectric matrix at one q-point with its ground state (12 atoms, 4 k-points, 1,149 empty bands, 150 eV screening cutoff): 13 s on 16 vCPUs (AMD EPYC).", "Our DFT code, DD-RSH-CAM single point (12 atoms, 80 k-points): 51 s on 16 vCPUs (AMD EPYC).", "Our DFT code, DD-RSH-CAM's screened stand-in single point with band energies (12 atoms, 80 k-points, bands at 5 k-points): 69 s on 16 vCPUs (AMD EPYC).", "Our DFT code, r²SCAN single point (12 atoms, 80 k-points): 8 s on 4 vCPUs (AMD EPYC).", "Our DFT code, HSE06 single point with band energies (12 atoms, 80 k-points, bands at 5 k-points): 49 s on 16 vCPUs (AMD EPYC).", "Our DFT code, r²SCAN single point with band energies (12 atoms, 160 k-points, bands at 4 k-points): 14 s on 4 vCPUs (AMD EPYC).", "Our DFT code, r²SCAN DFPT Γ-point phonons, permittivity and Born charges with their ground state (12 atoms, 120 k-points, further k-points of its own for the field's response): 18 s on 16 vCPUs (AMD EPYC).", "pydefect, finite-size charge corrections, 16 runs: 2 to 3 s each on 4 vCPUs, summing to 39 s.", "Its runs, timed or not, include those on the perfect crystal, and the semilocal search for the defect's structures."]}}